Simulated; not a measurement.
{"formula": "Na2USnTe4", "space_group": "P2/m", "property": "Bader charges", "method": {"name": "r²SCAN+rVV10, with Bader's analysis of the density", "program": "our DFT code", "known_error": "In our tests on over 100 crystals, our DFT code's and VASP's mean charges of an element differed by 0.01 e in the median, and by about 0.3 e at most, in perchlorates, where our DFT code's match a calculation with all the electrons."}, "notes": ["Sites are numbered by element in the order of the structure's list, and are given only where an element's atoms differ by 0.05 e or more.", "A Bader charge is not an oxidation state: in a salt it's usually smaller, and in an alloy it also counts how the atoms share the space.", "Our own script averages the atoms' charges, and gives any maximum of the density on a bond between two like atoms of a non-metal or metalloid to those atoms.", "The values leave out spin–orbit coupling.", "The remaining notes are on the crystal's structure and ground state.", "A partly filled 5f shell has several states in r²SCAN, and a calculation can end in one that is up to 0.1 eV per atom above the lowest, with another gap and another ranking of the magnetic orders.", "The ground state's moments on uranium are the spins alone, without the orbital moments that spin–orbit coupling brings. The real moments on uranium, and their order, may be quite different, or they may vanish.", "Spin–orbit coupling, which is left out, splits the 5f bands of uranium, and may change the band gap markedly.", "r²SCAN+rVV10 can choose the wrong magnetic order, or give one to a crystal that really has none."], "caution": "The crystal's structure or ground state is in some doubt; see the notes after the results.", "values": {"mean_charges_e": {"Na": 0.85, "U": 1.78, "Sn": 0.77, "Te": -1.06}, "charges_of_unlike_sites_e": {"Te1": -1.11, "Te2": -1.02}, "mean_basin_volumes_Å3": {"Na": 10.3, "U": 23.2, "Sn": 25.2, "Te": 46.9}}, "structure": {"cell": {"a": 7.696, "b": 4.487, "c": 7.865, "beta": 109.11}, "sites": [["Na", "1a", 0, 0, 0], ["Na", "1f", 0, 0.5, 0.5], ["U", "1e", 0.5, 0.5, 0], ["Sn", "1g", 0.5, 0, 0.5], ["Te", "2m", 0.2641, 0, 0.7595], ["Te", "2n", 0.2654, 0.5, 0.2428]], "relaxed_in": "r²SCAN+rVV10", "starting_structure": "a calculated one from the Alexandria database"}, "ground_state": {"method": "r²SCAN+rVV10", "program": "our DFT code", "energy_above_hull_meV_per_atom": 12, "magnetic_order": "ferromagnetic", "kind_of_order_is_decided_in_this_method": false}, "notes_on_the_results": {"notes": ["The remaining notes are on the crystal's structure and ground state.", "The magnetic order is undecided, since the states that were compared may fill their orbitals differently.", "In r²SCAN+rVV10, a gap as narrow as this crystal's is often half the real one, or less."]}, "run_times": {"this_property": ["Our DFT code, r²SCAN+rVV10 single point with Bader charges (8 atoms, 168 k-points, spin-polarised): 4.7 min on 16 vCPUs (Intel Xeon)."]}}